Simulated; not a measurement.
{"formula": "MnHfO4", "space_group": "P2/c", "property": "electronic permittivity and Born charges", "method": {"name": "HSE06 perturbation theory, with the ions held, on the structure from r²SCAN+U (U = 1.7 eV on Mn), in its magnetic order", "program": "dft", "known_error": "In our tests of HSE06 on 15 magnetic insulators, beside four in which it gave no value or didn't finish, the electronic permittivity was typically 6% from the measured one, and no crystal's mean error was much over 10%, except in two compounds of Eu, whose values were 20 and 51% too high."}, "notes": ["The indices and the reflectance, at normal incidence, hold well below the gap and above the vibrations, and the polarisability is by Clausius and Mossotti's relation. A single permittivity is a mean over directions, and the single index and the reflectance follow from the mean electronic permittivity. The principal indices are listed lowest first, and the birefringence is their spread.", "Tensors have x along a and y in the plane of a and b, and a Born tensor is that of the atom at its site's listed position, with a row for each direction of the field. An element's sites are numbered in the structure's order.", "The structure's stability wasn't tested in HSE06.", "The values leave out spin–orbit coupling.", "The remaining notes are on the crystal's structure and ground state.", "In our tests on oxides, the gap in r²SCAN with a U missed measured ones by 0.5 eV on average, and was about as often too wide as too narrow.", "r²SCAN+U can choose the wrong magnetic order, or give one to a crystal that really has none."], "structure": {"cell": {"a": 4.744, "b": 5.22, "c": 5.016, "beta": 97.87}, "sites": [["Mn", "2e", 0, 0.1629, 0.25], ["Hf", "2f", 0.5, 0.7132, 0.25], ["O", "4g", 0.23, 0.0826, 0.9757], ["O", "4g", 0.259, 0.4033, 0.4015]], "relaxed_in": "r²SCAN+U (U = 1.7 eV on Mn)", "starting_structure": "a calculated one from the Alexandria database"}, "values": {"electronic_permittivity": 5.89, "refractive_index": 2.43, "principal_refractive_indices": [2.35, 2.38, 2.545], "birefringence": 0.194, "reflectance_below_the_gap": 0.173, "electronic_polarisability_Å3_per_formula_unit": 9.1, "electronic_permittivity_tensor": [[5.9, 0, 0.37], [0, 5.52, 0], [0.37, 0, 6.24]], "born_charges_e": [{"site": "Mn", "mean": 4.38, "tensor": [[4.1, 0, 0.57], [0, 4.06, 0], [0.48, 0, 4.97]]}, {"site": "Hf", "mean": 5.79, "tensor": [[6.23, 0, -0.06], [0, 5.18, 0], [0.31, 0, 5.97]]}, {"site": "O1", "mean": -2.43, "tensor": [[-2.56, -0.56, 0.68], [-0.65, -1.93, -0.1], [0.69, -0.34, -2.79]]}, {"site": "O2", "mean": -2.66, "tensor": [[-2.61, -1.12, -0.94], [-1.31, -2.69, -0.23], [-1.09, -0.02, -2.68]]}]}, "ground_state": {"method": "r²SCAN+U", "program": "dft", "energy_above_hull_meV_per_atom": 50, "magnetic_order": "antiferromagnetic"}, "run_times": {"this_property": ["HSE06 single point (24 atoms, 24 k-points, spin-polarised): 92 s on 16 vCPUs (Intel Xeon).", "HSE06 DFPT permittivity and Born charges with their ground state (24 atoms, 24 k-points, further k-points of its own for the field's response, spin-polarised): 13 min on 32 vCPUs (Intel Xeon).", "Together these used 7.5 vCPU-hours."]}}